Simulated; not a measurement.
{"formula": "LaCrRuP2", "space_group": "I-4m2", "property": "electric field gradients and quadrupole couplings", "method": {"name": "r²SCAN", "program": "dft", "known_error": "In our tests on 74 crystals, none a known magnet or with a U, 83 quadrupole couplings lay typically 10% from the measured ones, but small ones can be far off, and in four salts with nearly degenerate d orbitals Fe's Mössbauer splittings were mostly 1.6 to 3 times too large."}, "notes": ["The gradients are for atoms at rest. Vzz is the tensor's principal value of largest size. A coupling is the size of eQVzz/h, for the isotope's tabulated quadrupole moment Q (Stone, IAEA, INDC(NDS)-0833, 2021).", "The gradients are those of the magnetic state, whose order, uneven filling of the orbitals or slight distortion can give a site a gradient or an asymmetry that the structure's symmetry forbids. Where it makes a site's atoms differ, the largest is given. An NQR line leaves out the hyperfine field of that order, which would split it.", "The remaining notes are on the crystal's structure and ground state.", "r²SCAN puts the magnetic metals Cr, Fe and Co too low in energy beside many of their compounds, so one that has been made can seem unstable, most of all where that element is among its competing phases.", "r²SCAN can give a metal moments that are too large, or that the real one lacks, and can choose the wrong order."], "caution": "Some of these results are doubtful; see the notes after them.", "values": {"sites": {"La": {"Vzz_1e21_V_per_m2": -4.8, "asymmetry": 0.0, "Vzz_axis": "along c", "isotope": "139La", "quadrupole_coupling_size_MHz": 23.9, "highest_NQR_line_MHz": 5.12}, "Cr": {"Vzz_1e21_V_per_m2": 2.36, "asymmetry": 0.0, "isotope": "53Cr", "quadrupole_coupling_size_MHz": 8.56, "highest_NQR_line_MHz": 4.28}, "Ru": {"Vzz_1e21_V_per_m2": 3.94, "asymmetry": 0.0, "isotope": "101Ru", "quadrupole_coupling_size_MHz": 43.8, "highest_NQR_line_MHz": 13.2}, "P": {"Vzz_1e21_V_per_m2": -2.17, "asymmetry": 0.72}}}, "structure": {"cell": {"a": 3.955, "c": 11.35}, "sites": [["La", "2a", 0, 0, 0], ["Cr", "2c", 0, 0.5, 0.25], ["Ru", "2d", 0, 0.5, 0.75], ["P", "4e", 0, 0, 0.3609]], "relaxed_in": "r²SCAN", "starting_structure": "a calculated one from the Alexandria database"}, "ground_state": {"method": "r²SCAN", "program": "dft", "energy_above_hull_meV_per_atom": 57, "magnetic_order": "antiferromagnetic"}, "notes_on_the_results": {"notes": ["At Cr, Ru and P, a coarser mesh of k-points may change the gradient by up to a quarter, or by 0.04 × 10²¹ V/m² where it is small."]}, "run_times": {"this_property": ["r²SCAN single point with electric field gradients, 2 runs (10 atoms, spin-polarised): 32 s (1,024 k-points) and 76 s (2,250 k-points) on 16 vCPUs (AMD EPYC)."]}}